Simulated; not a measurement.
{"formula": "SrMgZn2", "space_group": "P6_3/mmc", "property": "orbital make-up of the electronic states", "method": {"name": "r²SCAN, with Löwdin's projections of the states", "program": "our DFT code", "known_error": "In our tests on 61 crystals, our DFT code and VASP agreed within 0.05 eV on a centre and 1 point on a share nine times in ten, but another choice of orbitals often changes a share by 10 to 60% of itself, and typically moves a centre by 0.1 eV, or by 0.3 for an early metal's d and 0.7 for a metal's p."}, "notes": ["Our DFT code projects the states on free atoms' orbitals, made orthogonal by Löwdin's method, and our own script averages over energy, so counts and shares are approximate.", "A shell's centre is the mean energy of the middle 80% of its filled states, over all its element's atoms, and its marks are the means around their 10% and 90% points. Its count includes its share of the bonds, so a formally empty shell has one too.", "In our tests against measurement (in arXiv:1505.05245 and arXiv:2007.11150), r²SCAN put the d states of Zn and Cd 1.6 to 3.2 eV too high.", "Energies are from the Fermi level, and states are counted down to −17 eV. A shell may have gaps between its marks, so its centre is a mean and needn't be a level. Weight in a distant band can pull a mark far out, and the centre too.", "Densities of states are of both spins, and are converged to about 5%, except beside narrow peaks and in dips. Those at the Fermi level are averaged over about 0.1 eV, so beside a steep edge they take in its tail.", "The empty d shell of Sr is projected on for the shares, and not for the counts.", "The d shell of Sr is wide enough to take in part of the neighbours' states, so its weight at the Fermi level can be too high."], "caution": "Some of these results are doubtful; see the notes after them.", "structure": {"cell": {"a": 4.593, "c": 11.071}, "sites": [["Sr", "2c", "1/3", "2/3", 0.25], ["Mg", "2a", 0, 0, 0], ["Zn", "4f", "1/3", "2/3", 0.5451]], "relaxed_in": "r²SCAN", "starting_structure": "a calculated one from the Alexandria database"}, "values": {"filled_shells": {"Zn 3d": {"electrons_per_atom": 10.0, "centre_eV": -7.47, "lower_mark_eV": -7.7, "upper_mark_eV": -7.2}}, "states_at_the_fermi_level_per_eV_per_atom": 0.49, "mean_states_per_eV_per_atom_in_ranges_from_the_fermi_level": {"−1.5 to 0 eV": 0.44, "−0.3 to 0 eV": 0.42, "0 to 0.3 eV": 0.56, "0 to 1.5 eV": 0.53}, "shares_at_the_fermi_level_percent": {"Sr 4d": 44, "Zn 3d": 1, "the rest": 55}, "states_at_the_fermi_level_per_eV_per_atom_of_its_element": {"Sr 4d": 0.86, "Zn 3d": 0.005}}, "ground_state": {"method": "r²SCAN", "program": "our DFT code", "energy_above_hull_meV_per_atom": 30, "magnetic_order": "none"}, "notes_on_the_results": {"notes": ["Within 1.5 eV of the Fermi level the density of states, per eV and atom and averaged over about 0.1 eV, is highest (0.59) at +0.10 eV. Within 1.5 eV of the Fermi level it is lowest (0.31) at the lower end of that range.", "The rest of the states lies in shells that aren't named, such as most elements' outer s, or in no orbital, as between the atoms. At the Fermi level it is so large that the named shells are a poor description. Most metals' empty p shells aren't projected on, so their neighbours' counts and shares take in part of that weight.", "The remaining notes are on the crystal's structure and ground state.", "Another structure of this formula, one from Alexandria in space group Pnma, lies 15 meV per atom below the crystal."]}, "run_times": {"this_property": ["Our DFT code, r²SCAN single point with density of states, 2 runs (8 atoms, 324 k-points, 1,734-point k-mesh for the density of states): 67 to 86 s each on 4 vCPUs (Intel Xeon).", "Of these, the runs added for the analysis of the shells (methods run: r²SCAN) used 5.7 vCPU-minutes.", "Of these, the runs added for the analysis of the Fermi level (methods run: r²SCAN) used 4.5 vCPU-minutes.", "A calculation may also rest on runs that weren't added for it."]}}